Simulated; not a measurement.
{"material": "amorphous Sb₅₃Te₄₇", "family": "selector and phase-change alloys", "design": {"base": "Te", "second": "Sb", "second_percent": 53, "third": null, "third_percent": 0, "fourth": null, "fourth_percent": 0}, "nominal_atomic_percent": {"Sb": 53.0, "Te": 47.0}, "method": "One cell of this glass, which learned potentials quenched from the melt and DFT then relaxed. One cell's values scatter about the glass's. The melts were cooled under a load, which was chosen to bring six trial glasses near their measured densities. So fast a quench leaves more disorder than a real glass has, and the composition may really crystallise or unmix. The cells were relaxed in r²SCAN+rVV10 at one k-point, without spin, first by VASP and then more tightly by our DFT code, which moved this cell's atoms by up to 0.76 Å. The density, the neighbours, the spectrum and HSE06's levels are our DFT code's, of the cells as it left them. The moduli, the formation energy and any dielectric constant are VASP's, of the cells as VASP had left them. A cell counts as relaxed if no force is over 0.15 eV/Å. A learned potential proposes how the ions follow a strain or a field, and directions in which it slides are pinned. That can leave one cell's modulus a fifth too high. The moduli are Voigt's averages, an upper bound. Neighbours are counted within 0.4 Å of the sum of their covalent radii but not across four-membered rings, and their means are over the atoms. The mean bond length averages each kind of bond's median. The formation energy is from the elements' crystals and molecules, whose runs had their own cutoff and k-meshes, with no correction. The electrons' responses are plain r²SCAN's. The spectrum is our DFT code's, of independent electrons on a 2×2×2 mesh, with the empty bands raised by HSE06's shift. Tauc's line is fitted where α is 100,000 to 400,000 per cm. The index is at 1550 nm, from that spectrum alone. The index leaves out the defects' absorption, below the Tauc gap or under 0.25 eV in r²SCAN. A nearly gapless cell's index can be a fifth from the others'. In plain r²SCAN this cell's gap is 0.48 eV at Γ, but 0.20 eV on the spectrum's mesh, so a gap at Γ overstates its band gap.", "check_against_measurements": {"summary": "Against measurements on chalcogenide films and glasses, this method's mean error, and its root-mean-square error in a change, were: density 3% low and 4% (32 cases, and 1 with no value); Young's modulus 14% low and 20% (32 cases); index 7% high and 11% (18 cases); dielectric constant κ 4% high and 24% (8 cases, and 2 with no value); Tauc gap 22% low and 29% (27 cases). Over amorphous materials of all sorts, they were 1% high and 2% for 50 bond lengths, and 1% high and 13% for 53 coordination numbers. Between like materials the Tauc gap did no better than predicting no change. There were too few cases to judge dielectric constant κ. No formation energy or thermal conductivity was compared. The check didn't have our DFT code's relaxation, spectra and levels, so the errors with those are untested.", "properties": {"density": {"bar": "met", "least_change_taken_as_resolved": "10%"}, "Young's modulus": {"bar": "missed, with an error in a change of 20%, against a bar of 13% and 44% for predicting no change", "least_change_taken_as_resolved": "22%"}, "refractive index": {"bar": "missed, with an error in a change of 11%, against a bar of 3.5% and 22% for predicting no change", "least_change_taken_as_resolved": "13%"}, "mean bond length": {"bar": "missed, with an error in a change of 2.7% among films, against a bar of 2% and 22% for predicting no change", "least_change_taken_as_resolved": "4%"}, "mean coordination number": {"bar": "missed, with an error in a change of 13% (15% among films), against a bar of 10% and 69% for predicting no change", "least_change_taken_as_resolved": "17%"}}, "failed": {"Tauc gap, between like materials": "an error in a change of 29%, against a bar of 9% and 24% for predicting no change"}}, "atoms_in_the_cell": {"Sb": 54, "Te": 48}, "density_g_per_cm3": 5.957, "youngs_modulus_gpa": null, "mean_coordination": 2.882, "mean_bond_length_angstrom": 2.919, "formation_energy_ev_per_atom": 0.041, "refractive_index": 5.53, "tauc_gap_ev": 0.449, "bulk_modulus_gpa": null, "shear_modulus_gpa": null, "hse06_gap_between_levels_at_gamma_ev": 0.673, "failures": ["It gave no response to a field. As VASP had left it, its gap in r²SCAN is under 0.25 eV on the spectrum's finer mesh, which is too narrow for a finite field, and its response is left out."], "structure_from_the_learned_potential": {"cubic_cell_side_angstrom": 15.04, "positions_angstrom": {"Sb": [[10.015, 0.158, 12.355], [5.347, 5.511, 3.734], [11.393, 6.269, 2.495], [0.369, 13.437, 6.632], [14.193, 9.587, 11.027], [14.432, 3.03, 8.413], [9.526, 10.138, 11.017], [11.57, 3.787, 12.027], [1.742, 13.263, 11.846], [4.597, 5.515, 8.844], [0.412, 12.599, 2.089], [1.513, 5.467, 6.528], [11.319, 10.961, 13.293], [8.29, 15.016, 4.936], [3.585, 4.603, 0.887], [1.036, 9.109, 6.137], [8.61, 11.707, 6.974], [5.36, 2.301, 0.703], [4.328, 1.279, 6.115], [2.643, 1.692, 9.862], [2.746, 13.656, 0.663], [11.032, 13.252, 3.314], [11.05, 4.849, 7.641], [10.863, 12.726, 8.5], [12.573, 6.532, 5.907], [12.188, 13.58, 6.011], [12.989, 0.576, 0.408], [2.98, 10.537, 4.131], [3.468, 7.697, 3.195], [14.7, 12.236, 10.066], [7.192, 8.915, 5.231], [10.555, 3.085, 15.014], [11.744, 2.499, 4.146], [3.685, 0.723, 2.486], [12.888, 0.708, 9.083], [9.15, 5.457, 12.046], [3.019, 4.57, 12.951], [13.947, 9.818, 13.932], [10.697, 7.534, 10.733], [12.606, 10.829, 2.706], [6.012, 0.433, 11.553], [5.943, 11.711, 11.309], [5.874, 5.302, 12.33], [3.374, 8.731, 0.413], [10.5, 1.94, 10.128], [7.387, 14.793, 0.61], [7.82, 10.98, 0.563], [1.933, 8.922, 10.4], [0.605, 1.272, 14.54], [10.366, 9.001, 3.2], [7.374, 3.484, 2.536], [6.361, 13.698, 3.113], [9.131, 6.883, 8.353], [0.074, 5.865, 0.263]], "Te": [[9.646, 13.025, 14.904], [1.727, 7.364, 13.494], [3.569, 1.738, 12.684], [6.586, 8.208, 2.575], [14.231, 13.003, 14.591], [7.031, 14.055, 7.274], [0.003, 3.85, 13.281], [0.793, 6.746, 4.004], [0.852, 9.716, 1.571], [9.383, 5.589, 0.522], [3.61, 13.903, 9.804], [5.326, 2.209, 8.611], [7.263, 9.694, 12.811], [1.364, 1.08, 7.02], [14.486, 7.369, 7.919], [12.95, 3.565, 1.471], [1.38, 2.404, 2.0], [12.0, 10.137, 8.672], [3.48, 7.501, 6.904], [2.482, 13.392, 4.842], [3.302, 3.669, 4.857], [7.008, 2.472, 5.249], [7.26, 10.079, 8.844], [9.833, 9.036, 0.292], [8.302, 13.616, 10.712], [8.337, 11.576, 3.454], [1.861, 10.949, 8.347], [7.888, 2.1, 13.087], [12.769, 7.183, 14.343], [5.651, 6.454, 14.908], [13.569, 14.992, 3.119], [12.996, 5.204, 9.886], [9.952, 4.851, 4.552], [3.104, 10.686, 12.336], [14.94, 1.019, 11.157], [7.95, 4.494, 9.665], [13.957, 3.729, 5.592], [5.032, 10.585, 6.078], [12.389, 13.178, 11.776], [13.7, 10.831, 5.318], [2.074, 4.825, 9.944], [10.794, 1.037, 6.599], [5.202, 7.531, 10.778], [6.769, 6.216, 6.135], [4.443, 11.58, 1.696], [5.465, 13.543, 13.639], [10.584, 8.869, 6.324], [9.457, 1.359, 2.152]]}}, "structure_relaxed_by_dft": {"cubic_cell_side_angstrom": 15.241, "positions_angstrom": {"Sb": [[10.241, 0.071, 12.433], [5.356, 5.726, 3.853], [11.554, 6.547, 2.839], [0.163, 13.115, 6.717], [14.762, 9.42, 11.28], [14.718, 2.924, 8.311], [9.715, 10.187, 11.362], [12.037, 3.769, 12.044], [1.971, 13.298, 12.096], [4.808, 5.439, 9.084], [0.341, 12.907, 1.98], [1.488, 5.662, 7.1], [11.522, 11.015, 13.56], [8.19, 0.035, 4.946], [3.405, 4.348, 1.082], [0.982, 9.127, 5.894], [8.22, 11.968, 7.052], [5.327, 2.19, 0.843], [4.127, 1.489, 6.117], [2.632, 1.515, 10.006], [2.832, 13.763, 0.679], [11.009, 13.601, 3.25], [11.209, 5.092, 7.752], [10.492, 13.389, 8.198], [12.633, 7.01, 6.18], [12.196, 14.008, 5.885], [13.144, 0.423, 15.24], [2.871, 10.72, 3.917], [3.316, 7.751, 3.165], [0.061, 12.047, 10.269], [7.247, 9.144, 5.086], [10.89, 3.313, 0.198], [11.766, 2.761, 4.417], [3.68, 0.56, 2.605], [13.212, 0.586, 9.164], [9.682, 5.498, 12.189], [3.134, 4.64, 13.463], [14.128, 9.755, 14.088], [10.997, 7.674, 10.777], [12.637, 11.148, 2.808], [6.174, 0.426, 11.839], [6.244, 11.796, 11.572], [6.088, 4.882, 11.567], [4.235, 8.244, 0.346], [10.863, 1.876, 10.24], [7.573, 15.134, 0.615], [7.93, 11.233, 0.585], [2.346, 8.708, 11.292], [0.61, 1.247, 14.573], [10.391, 9.272, 3.339], [7.264, 3.575, 2.572], [6.385, 13.949, 3.087], [9.298, 7.175, 8.512], [14.983, 5.721, 0.296]], "Te": [[9.727, 13.302, 15.099], [1.913, 7.497, 13.901], [3.716, 1.752, 12.879], [6.734, 8.111, 2.488], [14.393, 13.249, 14.489], [6.874, 14.444, 7.335], [0.243, 3.884, 13.364], [0.713, 6.855, 3.802], [0.736, 10.125, 1.801], [9.683, 5.752, 0.795], [3.806, 14.09, 10.061], [5.243, 2.24, 8.575], [7.454, 9.726, 13.15], [1.438, 0.764, 7.272], [14.639, 7.84, 7.989], [13.361, 3.818, 1.707], [1.312, 2.158, 1.993], [11.98, 11.213, 9.209], [3.334, 7.83, 6.868], [1.978, 13.485, 4.608], [3.159, 3.98, 5.138], [6.974, 2.565, 5.231], [7.206, 10.258, 9.065], [9.969, 9.275, 0.497], [8.51, 13.696, 10.846], [8.281, 11.809, 3.482], [1.883, 11.224, 7.993], [8.248, 1.972, 13.314], [12.877, 7.213, 14.332], [5.686, 5.898, 15.071], [13.363, 0.124, 2.812], [13.306, 5.182, 9.916], [9.981, 5.083, 4.769], [3.444, 10.871, 12.788], [15.188, 0.671, 11.315], [8.364, 4.351, 9.947], [14.123, 3.841, 5.685], [5.066, 10.682, 5.98], [12.631, 12.856, 11.546], [13.539, 11.046, 5.487], [2.149, 5.104, 9.9], [10.871, 1.273, 6.633], [5.623, 7.571, 10.906], [6.704, 6.515, 6.202], [4.381, 11.616, 1.616], [5.744, 13.725, 13.902], [10.781, 9.11, 6.858], [9.555, 1.639, 2.194]]}}, "structure_as_vasp_had_left_it": {"cubic_cell_side_angstrom": 15.221, "positions_angstrom": {"Sb": [[10.169, 0.072, 12.359], [5.457, 5.771, 3.797], [11.5, 6.412, 2.686], [0.376, 13.221, 6.8], [14.668, 9.538, 11.316], [14.656, 2.95, 8.41], [9.624, 10.186, 11.304], [11.975, 3.714, 12.043], [1.899, 13.471, 12.142], [4.695, 5.397, 9.135], [0.366, 12.741, 1.994], [1.529, 5.608, 6.667], [11.438, 10.977, 13.53], [8.212, 0.018, 4.97], [3.48, 4.533, 1.066], [1.1, 9.274, 6.212], [8.27, 11.963, 6.985], [5.364, 2.296, 0.797], [4.122, 1.353, 6.201], [2.61, 1.754, 10.131], [2.857, 13.731, 0.72], [11.068, 13.468, 3.176], [11.219, 5.133, 7.696], [10.592, 13.334, 8.114], [12.664, 7.121, 6.193], [12.374, 13.735, 5.811], [13.284, 0.311, 15.146], [2.959, 10.671, 4.035], [3.315, 7.72, 3.317], [15.194, 12.176, 10.331], [7.315, 9.103, 5.135], [10.834, 3.126, 0.088], [11.79, 2.666, 4.438], [3.741, 0.635, 2.583], [13.125, 0.589, 9.131], [9.644, 5.481, 12.162], [3.169, 4.865, 13.398], [14.016, 9.709, 14.163], [10.974, 7.683, 10.789], [12.585, 11.001, 2.609], [6.067, 0.401, 11.719], [6.136, 11.814, 11.524], [6.109, 5.008, 11.612], [3.55, 8.557, 0.409], [10.765, 1.896, 10.175], [7.585, 15.153, 0.555], [7.879, 11.251, 0.483], [2.282, 8.905, 11.241], [0.77, 1.288, 14.659], [10.337, 9.166, 3.15], [7.343, 3.556, 2.601], [6.426, 13.943, 3.051], [9.296, 7.195, 8.496], [14.868, 5.671, 0.348]], "Te": [[9.757, 13.281, 15.035], [1.66, 7.411, 13.699], [3.787, 1.872, 12.836], [6.654, 8.18, 2.53], [14.512, 13.064, 14.454], [6.868, 14.407, 7.336], [0.228, 3.84, 13.429], [0.709, 6.789, 4.063], [0.912, 9.892, 1.707], [9.579, 5.572, 0.713], [3.831, 14.143, 10.094], [5.232, 2.256, 8.618], [7.352, 9.695, 13.08], [1.404, 0.697, 7.362], [14.646, 7.767, 8.085], [13.292, 3.698, 1.696], [1.329, 2.205, 2.088], [11.958, 11.093, 9.172], [3.428, 7.788, 6.863], [2.074, 13.481, 4.593], [3.242, 3.83, 5.027], [6.948, 2.518, 5.263], [7.223, 10.25, 8.999], [9.805, 9.168, 0.346], [8.45, 13.646, 10.76], [8.311, 11.758, 3.407], [2.071, 11.277, 8.178], [8.25, 2.009, 13.289], [12.756, 7.12, 14.318], [5.453, 6.323, 15.0], [13.499, 15.185, 2.729], [13.291, 5.161, 9.935], [10.023, 4.99, 4.747], [3.356, 10.943, 12.877], [15.142, 0.739, 11.376], [8.312, 4.404, 9.889], [14.109, 3.797, 5.754], [5.14, 10.67, 6.05], [12.541, 12.879, 11.52], [13.596, 11.017, 5.246], [2.105, 4.965, 10.063], [10.911, 1.144, 6.629], [5.514, 7.644, 10.817], [6.731, 6.473, 6.23], [4.473, 11.598, 1.732], [5.714, 13.716, 13.844], [10.803, 9.191, 6.897], [9.554, 1.55, 2.202]]}}, "notes_on_the_results": {"why_null": "Values of youngs_modulus_gpa, bulk_modulus_gpa and shear_modulus_gpa that aren't known to be sound are left out."}, "run_times": ["melt and quench on a learned NEP in LAMMPS, and an anneal on PET-MAD-S 1.6, 6 runs (98 to 102 atoms): 851 to 1,510 s each on 4 vCPUs (AMD EPYC, Intel Xeon).", "r²SCAN+rVV10 relaxation in our DFT code, 5 runs (98 to 102 atoms): 91 to 277 s each on 8 vCPUs (Intel Xeon).", "r²SCAN optical spectrum and HSE06 levels in our DFT code, 5 runs (98 to 102 atoms): 165 to 487 s each on 16 vCPUs (Intel Xeon)."]}